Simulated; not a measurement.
{"formula": "BaTiRuO6", "space_group": "P312", "property": "refractive index and optical absorption", "method": {"name": "r²SCAN by independent particles, moved to HSE06's gap, without excitons, local fields, phonons or spin–orbit coupling", "program": "dft", "known_error": "We have no test on magnets, and in our tests on 54 other crystals with direct gaps over 1.2 eV, it missed the refractive index measured below the gap by 3% on average."}, "notes": ["The onsets share the error of HSE06's gap. In our one test on a magnet of a 4d or 5d metal HSE06's gap was about 2 eV wider than the measured one, and in 44 magnetic insulators of 3d metals it missed by 0.7 eV on average.", "The remaining notes are on the crystal's structure and ground state.", "r²SCAN can choose the wrong magnetic order, or give one to a crystal that really has none."], "caution": "Some of these results are doubtful; see the notes after them.", "structure": {"cell": {"a": 5.189, "c": 5.679}, "sites": [["Ba", "1a", 0, 0, 0], ["Ti", "1d", "1/3", "2/3", 0.5], ["Ru", "1f", "2/3", "1/3", 0.5], ["O", "6l", 0.4037, 0.0063, 0.6947]], "relaxed_in": "r²SCAN", "starting_structure": "a calculated one from the Alexandria database"}, "values": {"refractive_index_at_long_wavelengths": 2.52, "electronic_permittivity": 6.4, "refractive_index_at_589_nm": 1.58, "refractive_index_at_589_nm_by_polarisation": {"across c": 1.0, "along c": 2.45}, "birefringence_at_long_wavelengths": 0.467, "birefringence_at_589_nm": 1.595, "abbe_number": null, "onset_of_direct_absorption_at_1_per_μm_eV": 1.61, "onset_above_band_gap_eV": 0.01, "onset_of_direct_absorption_at_10_per_μm_eV": 1.62, "direct_absorption_at_589_nm_per_μm": 13, "efficiency_of_an_ideal_solar_cell_0.5_μm_thick_by_direct_absorption_percent": 28.8}, "ground_state": {"method": "r²SCAN", "program": "dft", "energy_above_hull_meV_per_atom": 62, "magnetic_order": "antiferromagnetic", "kind_of_order_is_decided_in_this_method": false}, "notes_on_the_results": {"notes": ["Every transition is moved up by 1.18 eV, which makes the least direct gap 1.61 eV, as in HSE06. That is also its band gap, to within 0.02 eV.", "The transition across r²SCAN's least direct gap is weak: its Kane energy 2|p|²/m is 0.13 eV, as a mean over polarisations (0.20 across c and 0.00 along c). No transition at that point up to 3.0 eV higher has a mean Kane energy of 1 eV. But absorption is strong just above that gap, so the transition across the least direct gap doesn't describe the edge.", "Some polarisation reaches 1 per μm at 1.61 eV, and at 2.42 eV all of them do, a spread of 0.80 eV. By axis, it is first reached at 1.61 eV across c and 2.28 eV along c.", "Up to 9 eV, the mean ε₂, smoothed, has peaks of 7.6 at 1.8 eV, 5.8 at 3.9 eV, 6.0 at 7.2 eV and 5.6 at 8.7 eV.", "Light of 589 nm lies above the direct gap, so the index there is the real part of a complex one, which we haven't tested and which can change fast with the wavelength. The mean index rises by 0.6212 from 656 to 486 nm, for an Abbe number of 0.9, which doesn't count, since the crystal absorbs at or near those wavelengths.", "The mean indices, the absorption, its onsets and the efficiency are from n and k averaged over the three principal polarisations, whose permittivities are the eigenvalues of the complex tensor. The electronic permittivity is the mean of those eigenvalues in the static limit, and so needn't be the mean index squared. At 589 nm the three polarisations have indices of 0.86, 1.41 and 2.45, and coefficients 4πk/λ of 31, 7.4 and 0.37 per μm. The calculated state has less symmetry than the space group, so the principal polarisations aren't those that the space group singles out, and this spectrum is that of one domain. A figure across c is from ε averaged over that plane. The onsets that are given for single polarisations are for linear ones, which needn't be these. Where the polarisations differ much, a real film or powder can be far from their mean, depending on its grains' size and orientation. Strong transitions at lower photon energies push at least one polarisation's ε₁ near or below zero there. Local fields and those transitions' lifetimes would move and weaken that resonance, so the values at this wavelength are only rough.", "Sunlight (AM1.5G) offers 25.5 mA/cm² above the band gap of 1.60 eV, of which a film 500 nm thick on a mirror, with no reflection at its front, absorbs 24.1. With only the radiative loss of a perfect absorber with that gap, a film's efficiency would be 28.8%. That is as uncertain as the absorption near the edge.", "The shift exceeds the gap that it corrects, so the strength of the absorption near the edge is uncertain. Where that absorption is strong, the index is uncertain too, even at long wavelengths. In a magnet one shift for all transitions is crude, and those within an ion's own shell, which colour many such crystals, are missing. Its magnetic order, with its orbitals, has less symmetry than the given structure, and so adds to any difference between polarisations. Domains, or warmth, would average that part out.", "The order of its spins splits polarisations that the given structure makes alike, so the spread of the onsets is unsure, and the birefringence may owe something to that order.", "HSE06 can hold up moments and open a false gap in a compound of a 4d or 5d metal that is really a metal, as many ruthenates and molybdates are.", "The remaining notes are on the crystal's structure and ground state.", "The magnetic order is undecided, since the lowest states are too close to rank with confidence.", "A distortion to a lower symmetry strains the crystal by up to 2.6% and shifts atoms by up to 0.06 Å, which is averaged out in the structure that is given.", "Without a U, the gap in r²SCAN of a compound with moments on an open d shell can be several times too narrow.", "The ground state leaves out spin–orbit coupling, which is strong on Ru, and can change or remove the moments, and with them the order and any gap."]}, "run_times": {"this_property": ["HSE06 single point with band energies (18 atoms, 30 k-points, bands at 5 k-points, spin-polarised): 93 s on 16 vCPUs (AMD EPYC).", "r²SCAN single point with independent-particle optics, 2 runs (18 atoms, 147 k-points, spin-polarised): 84 s (1 k-point for the optics, 52 empty bands) and 10 min (86 empty bands) on 16 vCPUs (AMD EPYC).", "Together these used 3.6 vCPU-hours."]}}